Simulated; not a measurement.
{"formula": "Cs3SiS3", "space_group": "C2/m", "property": "effective masses", "method": {"name": "r²SCAN+rVV10 without spin–orbit coupling or phonons, as the bare bands' conductivity masses, averaged over each edge's carriers at 300 K", "program": "The DFT code and BoltzTraP2 26.3.1", "known_error": "In our tests against HSE06 with spin–orbit coupling, r²SCAN's mean masses were 8% off for the electrons of 12 semiconductors and 13% off for the holes of nine, which were mostly too light."}, "notes": ["A carrier's mass is the harmonic mean over directions.", "The distance to the next band is the least at one k-point, among the states within 0.1 eV of the edge.", "Coordinates of k are in the reciprocal axes of the conventional cell.", "The remaining notes are on the crystal's structure and ground state.", "The gap in r²SCAN+rVV10 is typically 20 to 30% too narrow, by our tests."], "structure": {"cell": {"a": 9.227, "b": 13.295, "c": 8.512, "beta": 115.41}, "sites": [["Cs", "4e", 0.25, 0.25, 0], ["Cs", "4h", 0, 0.1738, 0.5], ["Cs", "4i", 0.2681, 0, 0.3135], ["Si", "4i", 0.3915, 0, 0.8539], ["S", "4i", 0.1608, 0, 0.8607], ["S", "8j", 0.0898, 0.3681, 0.2828]], "relaxed_in": "r²SCAN+rVV10", "starting_structure": "a calculated one, made by putting other elements into a structure from the Materials Project or the Crystallography Open Database and relaxing it with the learned potential PET-OMat"}, "values": {"electron_mass_mₑ": 0.78, "electron_masses_by_direction_mₑ": {"at 5° from [10−1]": 0.52, "along b": 0.6, "at 10° from [101]": 4.1}, "electron_density_of_states_mass_mₑ": 1.6, "effective_density_of_conduction_states_at_300_K_per_cm3": 5.1e+19, "conduction_bottom_at": "near k = (0.1, 0, 0.18)", "distance_to_the_next_conduction_band_eV": 0.49, "hole_mass_mₑ": 1.9, "hole_masses_by_direction_mₑ": {"along b": 1.5, "at 5° from the normal to the ab plane": 1.6, "at 5° from a": 3.5}, "hole_density_of_states_mass_mₑ": 2.7, "effective_density_of_valence_states_at_300_K_per_cm3": 1.1e+20, "valence_top_at": "near k = (0.24, 1, −0.03)", "distance_to_the_next_valence_band_eV": 0.38}, "ground_state": {"method": "r²SCAN+rVV10", "program": "dft", "energy_above_hull_meV_per_atom": 0, "magnetic_order": "none"}, "notes_on_the_results": {"notes": ["The conduction band comes within 0.02 eV of its bottom at Γ too."]}, "run_times": {"this_property": ["r²SCAN+rVV10 single point with band energies, 5 runs (14 atoms, 3×3×3 k-mesh): from 17 s (bands at 39 k-points) to 47 s (bands at 320 k-points) on 16 vCPUs (Intel Xeon), summing to 2.7 min.", "r²SCAN+rVV10 single point with band energies (14 atoms, 3×3×3 k-mesh, bands at 2 k-points): 13 s on 4 vCPUs (Intel Xeon).", "BoltzTraP2, band interpolation and Boltzmann transport (14 atoms, 5 bands, 538 irreducible k-points): 3 s on 4 vCPUs (AMD EPYC).", "Together these used 45 vCPU-minutes."]}}